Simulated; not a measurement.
{"formula": "Ag3NSeO3", "space_group": "R3c", "property": "core-level shift in X-ray photoemission", "of": {"line": "N 1s", "reference": "TiN, in space group 225"}, "method": {"name": "r²SCAN without spin–orbit coupling, with a core electron taken out of one atom in a supercell of 32 atoms, and the valence electrons relaxed (ΔSCF). Our own script subtracts the reference crystal's result", "program": "VASP 6.6.1, with our DFT code and pydefect 0.10.1 for a charged supercell's images", "known_error": "In our tests on 16 lines of oxides with a gap, 11 shifts were 0.4 to 1.5 eV above the measured ones, by 1.1 on average, and the others, which were Ti's and those of the narrow-gap Bi₂O₂Se, were up to 0.8 below them."}, "notes": ["The hole leaves the supercell charged. The screening part includes a correction of +0.52 eV for its periodic images, with the electrons' permittivity of 5.1 to 5.2 that our DFT code gives in r²SCAN.", "Counted from the valence band's top, as the known error's measurements of such crystals are too, a shift tells as much of that top as of the atom's charge. Counted from the Fermi level, as most spectra are, the line would lie higher by up to that top's real distance from the conduction band. The top is r²SCAN's, whose error differs between kinds of state, so a small shift between two crystals with unlike tops may be the functional's.", "A positive shift is a higher binding energy than the reference's. The initial-state part is from the level's depth in the ground state, and the screening part is positive where the hole is screened less well than in the reference. Satellites, vibrations and surfaces are left out.", "The level's depth is from the crystal's own cell, and the screening part from two runs of the supercell with the same settings, with the hole and without. There the hole's atom is a species of its own, and the others may have softer PAW files.", "The reference was calculated at its measured structure.", "The remaining notes are on the crystal's structure and ground state.", "r²SCAN puts Cu's and Ag's filled d levels too high, so such a compound's gap is typically 0.8 to 1.5 eV too narrow, and can close."], "structure": {"cell": {"a": 8.462, "c": 11.555}, "sites": [["Ag", "18b", 0.0609, 0.2614, 0], ["N", "6a", 0, 0, 0.068], ["Se", "6a", 0, 0, 0.2174], ["O", "18b", 0.0733, 0.2086, 0.2726]], "relaxed_in": "r²SCAN", "starting_structure": "a measured one from the Crystallography Open Database"}, "values": {"binding_energy_from_the_valence_band_top_eV": 396.81, "binding_energy_shift_eV": -0.36, "initial_state_part_eV": -1.02, "screening_part_eV": 0.67, "counted_from": "the valence band's top", "reference_counted_from": "the Fermi level"}, "ground_state": {"method": "r²SCAN", "program": "our DFT code", "energy_above_hull_meV_per_atom": 327, "magnetic_order": "none"}, "run_times": {"this_property": ["Our DFT code, r²SCAN DFPT permittivity and Born charges with their ground state (16 atoms, 175 k-points, 175-point k-mesh for the density and further k-points of its own for the field's response): 2.6 min on 16 vCPUs (Intel Xeon).", "pydefect, image-charge correction: 1 s on 4 vCPUs (Intel Xeon).", "Its runs, timed or not, include those on its reference."]}}